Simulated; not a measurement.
{"formula": "Ba2B2O5", "space_group": "P2_1/c", "property": "effective masses", "method": {"name": "r²SCAN without spin–orbit coupling or phonons, as the bare bands' conductivity masses, averaged over each edge's carriers at 300 K", "program": "The DFT code and BoltzTraP2 26.3.1", "known_error": "We have no test on bands as narrow as its holes', whose masses depend strongly on the functional, and whose real carriers often hop as small polarons, while in our tests the electrons' masses of 12 semiconductors were 8% off HSE06's."}, "notes": ["A carrier's mass is the harmonic mean over directions.", "The distance to the next band is the least at one k-point, among the states within 0.1 eV of the edge.", "Coordinates of k are in the reciprocal axes of the conventional cell.", "The remaining notes are on the crystal's structure and ground state.", "The gap in r²SCAN is typically 20 to 30% too narrow, by our tests."], "structure": {"cell": {"a": 8.467, "b": 5.517, "c": 12.229, "beta": 92.04}, "sites": [["Ba", "4e", 0.1164, 0.0337, 0.3661], ["Ba", "4e", 0.3793, 0.5761, 0.1531], ["B", "4e", 0.1604, 0.0334, 0.079], ["B", "4e", 0.3354, 0.5598, 0.4048], ["O", "4e", 0.1056, 0.6103, 0.6598], ["O", "4e", 0.1483, 0.2222, 0.5731], ["O", "4e", 0.2433, 0.6033, 0.4982], ["O", "4e", 0.3555, 0.1615, 0.8603], ["O", "4e", 0.3904, 0.7329, 0.8586]], "relaxed_in": "r²SCAN", "starting_structure": "a calculated one from the Materials Project"}, "values": {"electron_mass_mₑ": 0.54, "electron_masses_by_direction_mₑ": {"at 7° from c": 0.5, "at 7° from the normal to the bc plane": 0.55, "along b": 0.57}, "electron_density_of_states_mass_mₑ": 0.53, "effective_density_of_conduction_states_at_300_K_per_cm3": 9.6e+18, "conduction_bottom_at": "Γ", "distance_to_the_next_conduction_band_eV": 0.26, "hole_mass_mₑ": 9.0, "hole_masses_by_direction_mₑ": {"along c": 5.0, "along b": 9.3, "normal to the bc plane": 37}, "hole_density_of_states_mass_mₑ": 12, "effective_density_of_valence_states_at_300_K_per_cm3": 9.9e+20, "valence_top_at": "near k = (0, 0.24, 0)", "distance_to_the_next_valence_band_eV": 0.0}, "ground_state": {"method": "r²SCAN", "program": "dft", "energy_above_hull_meV_per_atom": 4, "magnetic_order": "none"}, "run_times": {"this_property": ["r²SCAN single point with band energies, 5 runs (36 atoms, 18 k-points): from 22 s (bands at 33 k-points) to 3.9 min (bands at 258 k-points) on 16 vCPUs, summing to 9.1 min.", "r²SCAN single point with band energies (36 atoms, 18 k-points, bands at 1 k-point): 20 s on 4 vCPUs (AMD EPYC).", "BoltzTraP2, band interpolation and Boltzmann transport (36 atoms, 10 bands, 482 irreducible k-points): 5 s on 4 vCPUs (Intel Xeon).", "Together these used 2.4 vCPU-hours."]}}